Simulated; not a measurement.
{"formula": "CuFeS2", "space_group": "I-42d", "property": "the electronic and static permittivities, Born charges and optical vibrations at Γ", "method": {"name": "the dielectric response, starting from the crystal as relaxed in HSE06", "program": "our DFT code", "run_in": "HSE06", "as_run": ["Our DFT code calculated the response to a field and the vibrations at Γ by perturbation theory in HSE06, for the relaxed crystal, in its magnetic order. The force constants come from a coarser k-mesh than usual, on which soft polar vibrations come out too soft."], "by_quantity": ["birefringence: HSE06, of the electrons alone, at long wavelengths; in size", "refractive index: HSE06, of the electrons alone, at long wavelengths"], "in_general": "Perturbation theory gives the electronic permittivity and, except in most magnets, the Born charges. Where it can't take the ground state's functional, another stands in. Harmonic vibrations give the ions' part. Against measurements, r²SCAN's electronic permittivity was typically 5% off (HSE06's 2%), at worst 31% high or 66% low, and the top frequency 3%. Across 120 crystals, r²SCAN's static permittivity was typically 4% off below 20, and 21% above. Our DFT code gives the electrons' response and force constants. A repeat uses VASP. Our own scripts take slopes where runs give only forces or Berry phases, impose symmetry and sum rules, find the modes, and apply Gonze and Lee's formulas."}, "notes": ["Our DFT code calculated the response to a field and the vibrations at Γ by perturbation theory in HSE06, for the relaxed crystal, in its magnetic order. The force constants come from a coarser k-mesh than usual, on which soft polar vibrations come out too soft."], "values": {"electronic_permittivity": 9.61, "static_permittivity": 12.4, "refractive_index": 3.1, "birefringence": 0.009, "lowest_optical_vibration_at_Γ_in_cm⁻¹": 77, "highest_vibration_at_Γ_without_the_longitudinal_shift_in_cm⁻¹": 357, "highest_vibration_at_Γ_with_the_longitudinal_shift_in_cm⁻¹": 396}, "structure": {"cell": {"a": 5.328, "c": 10.511}, "sites": [["Cu", "4a", 0, 0, 0], ["Fe", "4b", 0, 0, 0.5], ["S", "8d", 0.2578, 0.25, 0.125]], "relaxed_in": "HSE06", "starting_structure": "a measured one from the Crystallography Open Database"}, "notes_on_the_results": {"notes": ["Electronic permittivity ε∞, with the ions held: 9.63 in the plane of a and b and 9.57 along c, with a mean of 9.61. Well below the gap and above the vibrations, the mean gives a refractive index of 3.100, and the birefringence is 0.009, with the lower index for a field along c.", "Born charges in e, as means over directions: Cu +0.77, Fe +2.97, S −1.87 (principal values −3.08, −1.69 and −0.84).", "Static permittivity, with the ions free and the cell held: 12.3 in the plane of a and b and 12.7 along c, with a mean of 12.4. Of the 2.83 that the ions add to the mean, 0.80 comes from the vibration at 324 cm⁻¹ (kinetic energy 58% S and 42% Fe), 0.69 from that at 357 cm⁻¹ (73% S and 27% Fe) and 0.68 from that at 347 cm⁻¹ (70% S and 30% Fe). The lowest vibration that adds 0.1 or more is at 247 cm⁻¹ (76% S and 17% Cu), and adds 0.31. The polar vibrations' mean frequency, weighted by what each adds and taken over inverse squares, is 309 cm⁻¹. That leaves out those under 172 cm⁻¹, which together add only 0.08.", "Optical vibrations at Γ, without the longitudinal shift, in cm⁻¹: 77* (×2), 95*, 97, 112* (×2), 172* (×2), 195, 247*, 250* (×2), 271, 297, 324* (×2), 339, 347, 347* (×2), 357*. Those marked * are infrared-active. The lowest one's kinetic energy is 76% Cu and 17% S, and the highest one's 73% S and 27% Fe. With the field that a long polar wave brings, the highest frequency in any direction is 396 cm⁻¹."]}, "run_times": {"this_calculation": ["Our DFT code, HSE06 DFPT Γ-point phonons with their ground state (8 atoms, 32 k-points, spin-polarised): 14 min on 16 vCPUs (AMD EPYC).", "Our DFT code, HSE06 single point (8 atoms, 75 k-points, spin-polarised): 61 s on 16 vCPUs (AMD EPYC).", "Our DFT code, HSE06 DFPT permittivity and Born charges with their ground state (8 atoms, 75 k-points, spin-polarised): 32 min on 32 vCPUs (Intel Xeon).", "Together these used 21 vCPU-hours."]}}